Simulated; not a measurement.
{"material": "amorphous SiO₂/largely crystalline HfO₂ with an oxide layer of 50% Ac and 50% Ge", "family": "dipole layers between amorphous silica and largely crystalline hafnia", "design": {"dopant": "Ge", "codopant": "Ac", "share": 50}, "added_cations_1e14_per_cm2": {"Ac": 3.63, "Ge": 3.63}, "method": "Learned potentials made this structure. NEP89 quenched the two films, and PET-MAD relaxed them, and then, with every mass set to 25 u, melted the middle of the stack at 5000 K, held it at 3200 K for 4.5 ps, cooled it to 1400 K in 9 ps and then to 100 K, and relaxed it. r²SCAN at 500 eV (PAW, Γ point, dipole correction) then relaxed it for up to 12 steps, towards 0.12 eV/Å. Atoms tagged 0 stayed where the potentials put them, and those tagged 2 moved as one body. The undoped stacks' and crystalline oxides' values were calculated beforehand in the DFT code, with the same PAW files. A threshold shift is the vacuum step of a blank, which is the same stack with a layer of HfO₂, less this stack's.", "check_against_measurements": "This method missed its check: for six elements, differences between mean shifts were 0.32 V off, where 0.25 was allowed and predicting no change gives 0.44. That supports a large change's direction, and not its size. The other quantities are unchecked. No measured shift was compared for Ac. No measured shift was compared for Ge.", "limits": "There is no silicon channel, gate metal or fixed charge, and the layer was put at the interface by hand. The potentials have no explicit long-range electrostatics. PET-MAD's energies favour large dipoles more than r²SCAN's do, so it probably exaggerates differences between layers. The slab's free faces can set its gap. The melt's height is fixed by an assumed volume for each oxide, which the added thickness mostly repeats.", "note": "This is one small glass. Its step scatters from glass to glass by 0.6 to 1.2 V, depending on the layer, so only the mean of many is a prediction. A state's shares are as the DFT code divides it among the atoms, and another division would give other shares.", "zero_of_the_shifts": "The blank only adds HfO₂ to HfO₂, which should shift nothing, yet its vacuum step lies 0.26 ± 0.05 V from that of the stack with no layer, for an unknown cause. So the zero of these shifts is unsure by about that much, and those from the blank were mostly more negative than the measured ones.", "threshold_shift_of_all_cells_V": {"mean": -0.442, "standard_error": 0.082, "cells": 124, "mean_from_the_stack_with_no_layer": -0.177}, "r2SCAN": {"vacuum_step_hafnia_less_silica_eV": -2.047, "slab_gap_eV": 3.771, "highest_filled_state_shares": {"O": 0.95, "Si": 0.04, "Hf": 0.0, "Ge": 0.0, "Ac": 0.01}, "lowest_empty_state_shares": {"O": 0.41, "Si": 0.0, "Hf": 0.56, "Ge": 0.02, "Ac": 0.0}, "threshold_shift_V": 0.902, "largest_force_left_eV_per_angstrom": 0.113, "dopants": {"Ac": {"effective_coordination_number": 3.8, "oxygen_bond_angstrom": 2.413, "share_of_its_oxygens_on_Si": 0.53, "share_of_its_oxygens_on_Hf": 0.27}, "Ge": {"effective_coordination_number": 3.95, "oxygen_bond_angstrom": 1.754, "share_of_its_oxygens_on_Si": 0.21, "share_of_its_oxygens_on_Hf": 0.43}}, "Si_O_Si_bridges": 43, "oxygens_on_one_Si": 10, "O_O_bonds": 0}, "structure_from_the_learned_potentials": {"cell_angstrom": [10.5, 10.5, 29.0], "elements": "O O O O O O O O O Si O O Si Si O Si Si Si O O O O O O O Si O O O O O Si O O O O O O O O O O Si Si Si O Si O O O Si O O O Si Si O O Si Si Si O Si O Si Si O O Si O Si Si O Hf O O Hf Hf Hf O O Hf Hf O O O O Hf O O O O Hf Hf Hf Hf Hf O O O O Hf Hf O O O Hf O Hf O O O Hf Hf O O Hf O O Hf O Hf O O O Hf Hf O O O O O O Hf O O O O O O O O O O Ge O O O Ac O Ac Ac Ge Ge O O O O O O O Ge O O Ac O", "tags": "0110111011010100010100100010011100100001110011011111110100010000010011112111221212211112112211111122211222221222112122222212122111112212221211111111111111111111111111", "positions_angstrom": [[2.528, 2.356, 7.544], [1.645, 7.347, 10.795], [9.883, 0.705, 10.32], [9.384, 2.866, 5.271], [5.217, 1.881, 10.514], [4.673, 7.57, 11.994], [0.053, 7.599, 12.901], [5.701, 1.542, 7.929], [6.773, 0.828, 12.484], [2.099, 8.303, 9.557], [9.777, 0.232, 5.54], [8.268, 9.055, 12.817], [1.121, 2.605, 8.318], [7.328, 10.143, 13.542], [4.651, 5.591, 5.001], [5.046, 5.304, 8.155], [5.757, 1.38, 6.316], [10.068, 9.81, 9.501], [10.267, 6.33, 7.356], [9.531, 8.682, 10.537], [6.161, 8.542, 7.658], [0.676, 4.146, 8.161], [10.361, 2.616, 11.997], [8.3, 8.687, 5.989], [2.06, 7.514, 8.141], [2.782, 2.344, 5.925], [2.278, 8.828, 12.957], [6.246, 7.569, 5.215], [6.214, 5.723, 7.123], [1.155, 9.591, 9.354], [3.548, 8.878, 9.902], [1.659, 7.394, 12.455], [2.756, 3.814, 5.237], [6.211, 10.37, 5.842], [8.241, 0.439, 14.643], [10.495, 1.789, 7.476], [9.468, 9.701, 7.995], [2.093, 6.323, 5.832], [4.251, 1.66, 5.703], [6.035, 8.88, 10.239], [1.4, 2.255, 9.843], [7.537, 6.975, 9.274], [6.706, 8.83, 6.161], [8.045, 3.649, 5.857], [4.639, 8.885, 11.106], [6.917, 4.945, 11.038], [3.29, 5.213, 5.82], [5.819, 4.708, 13.842], [1.683, 0.644, 11.831], [4.976, 6.594, 9.166], [5.179, 1.207, 11.974], [5.372, 3.975, 9.019], [8.966, 8.356, 18.245], [8.542, 6.654, 11.737], [1.117, 7.121, 6.87], [8.015, 5.925, 10.4], [1.428, 1.684, 5.276], [7.371, 4.934, 5.029], [9.78, 4.975, 8.122], [1.772, 10.345, 13.248], [6.162, 5.963, 5.518], [6.855, 2.518, 5.88], [9.676, 9.382, 6.424], [8.59, 4.231, 7.297], [10.389, 1.69, 5.844], [6.166, 7.788, 9.06], [3.717, 4.89, 7.35], [0.492, 8.458, 6.179], [0.598, 1.564, 11.063], [9.254, 5.144, 9.663], [6.038, 2.467, 9.219], [9.255, 8.064, 12.006], [3.58, 9.201, 23.999], [3.568, 4.354, 18.847], [0.017, 4.697, 16.384], [4.04, 9.232, 16.548], [1.831, 2.8, 23.569], [1.832, 8.049, 23.567], [0.2, 4.459, 18.538], [7.083, 6.76, 23.936], [0.02, 2.965, 19.926], [3.58, 5.385, 22.468], [5.331, 8.048, 23.567], [1.802, 0.491, 18.263], [5.236, 5.671, 18.42], [6.849, 9.204, 16.721], [5.354, 0.13, 18.511], [0.085, 0.135, 22.468], [0.082, 8.213, 20.119], [8.869, 0.463, 18.372], [0.079, 3.95, 23.992], [5.33, 9.515, 22.179], [1.836, 1.792, 19.851], [5.304, 1.694, 19.84], [5.348, 6.927, 19.95], [0.102, 9.685, 18.589], [6.962, 4.417, 18.45], [7.106, 5.634, 20.28], [0.082, 6.761, 23.935], [3.582, 1.51, 23.941], [1.832, 4.264, 22.177], [7.26, 9.723, 18.566], [3.411, 9.705, 18.378], [8.834, 9.519, 22.175], [1.833, 1.538, 21.987], [8.834, 6.79, 21.981], [8.831, 2.798, 23.562], [0.082, 9.202, 23.993], [8.837, 1.798, 19.87], [7.078, 3.949, 23.988], [5.328, 1.536, 21.981], [7.082, 1.509, 23.932], [8.858, 7.02, 19.851], [1.826, 7.113, 19.831], [5.331, 6.787, 21.984], [8.856, 5.71, 18.296], [5.33, 2.799, 23.562], [8.831, 4.267, 22.174], [8.837, 1.539, 21.979], [0.081, 5.384, 22.467], [1.834, 6.786, 21.984], [7.082, 0.133, 22.466], [0.12, 0.43, 20.293], [3.581, 3.952, 23.995], [1.705, 8.442, 18.224], [7.08, 5.384, 22.467], [3.581, 0.134, 22.473], [0.089, 5.679, 20.251], [5.334, 1.105, 15.78], [6.958, 8.146, 19.792], [5.138, 3.123, 18.307], [3.508, 0.416, 20.247], [1.834, 9.513, 22.175], [8.833, 8.051, 23.564], [7.127, 0.438, 20.342], [3.581, 6.759, 23.939], [0.082, 1.51, 23.939], [5.329, 4.266, 22.173], [3.762, 8.156, 19.664], [7.082, 9.2, 23.992], [7.139, 2.901, 19.817], [1.879, 5.715, 18.378], [8.897, 3.181, 17.786], [2.605, 0.638, 14.353], [7.128, 4.987, 14.917], [3.548, 5.694, 20.387], [6.729, 4.464, 16.506], [8.437, 3.712, 14.62], [9.705, 7.158, 16.102], [6.028, 9.446, 14.188], [4.532, 5.34, 11.968], [8.122, 2.948, 11.858], [5.5, 9.873, 15.826], [9.425, 3.338, 16.055], [10.4, 1.933, 15.668], [0.206, 10.277, 13.733], [2.4, 6.088, 12.981], [1.941, 3.22, 18.266], [7.558, 2.499, 9.661], [4.568, 2.321, 12.945], [3.561, 2.936, 20.259], [9.924, 0.314, 15.179], [10.293, 9.614, 16.385], [7.938, 6.505, 14.94], [3.724, 2.402, 15.107], [4.471, 10.273, 11.92]]}, "structure_after_r2SCAN": {"cell_angstrom": [10.5, 10.5, 29.0], "elements": "O O O O O O O O O Si O O Si Si O Si Si Si O O O O O O O Si O O O O O Si O O O O O O O O O O Si Si Si O Si O O O Si O O O Si Si O O Si Si Si O Si O Si Si O O Si O Si Si O Hf O O Hf Hf Hf O O Hf Hf O O O O Hf O O O O Hf Hf Hf Hf Hf O O O O Hf Hf O O O Hf O Hf O O O Hf Hf O O Hf O O Hf O Hf O O O Hf Hf O O O O O O Hf O O O O O O O O O O Ge O O O Ac O Ac Ac Ge Ge O O O O O O O Ge O O Ac O", "tags": "0110111011010100010100100010011100100001110011011111110100010000010011112111221212211112112211111122211222221222112122222212122111112212221211111111111111111111111111", "positions_angstrom": [[2.528, 2.356, 7.544], [1.667, 7.505, 10.807], [9.911, 0.762, 10.33], [9.384, 2.866, 5.271], [5.364, 1.873, 10.477], [4.55, 7.567, 11.899], [0.04, 7.687, 12.882], [5.701, 1.542, 7.929], [6.757, 0.807, 12.454], [2.115, 8.381, 9.518], [9.777, 0.232, 5.54], [8.256, 9.055, 12.812], [1.121, 2.605, 8.318], [7.275, 10.131, 13.507], [4.651, 5.591, 5.001], [5.046, 5.304, 8.155], [5.757, 1.38, 6.316], [10.075, 9.866, 9.49], [10.267, 6.33, 7.356], [9.519, 8.742, 10.511], [6.161, 8.542, 7.658], [0.676, 4.146, 8.161], [10.499, 2.632, 12.04], [8.3, 8.687, 5.989], [2.06, 7.514, 8.141], [2.782, 2.344, 5.925], [2.27, 8.874, 13.094], [6.246, 7.569, 5.215], [6.214, 5.723, 7.123], [1.158, 9.657, 9.295], [3.581, 8.954, 9.787], [1.66, 7.488, 12.467], [2.756, 3.814, 5.237], [6.211, 10.37, 5.842], [8.173, 0.419, 14.62], [10.495, 1.789, 7.476], [9.468, 9.701, 7.995], [2.093, 6.323, 5.832], [4.251, 1.66, 5.703], [6.057, 8.857, 10.24], [1.44, 2.267, 9.838], [7.513, 6.919, 9.269], [6.706, 8.83, 6.161], [8.045, 3.649, 5.857], [4.623, 8.892, 11.042], [6.943, 4.903, 11.094], [3.29, 5.213, 5.82], [5.436, 4.662, 13.926], [1.74, 0.589, 11.792], [4.955, 6.597, 9.156], [5.187, 1.199, 11.919], [5.378, 3.985, 9.021], [8.776, 8.472, 18.16], [8.558, 6.685, 11.701], [1.117, 7.121, 6.87], [8.009, 5.894, 10.414], [1.428, 1.684, 5.276], [7.371, 4.934, 5.029], [9.78, 4.975, 8.122], [1.81, 10.429, 13.288], [6.162, 5.963, 5.518], [6.855, 2.518, 5.88], [9.676, 9.382, 6.424], [8.59, 4.231, 7.297], [10.389, 1.69, 5.844], [6.168, 7.772, 9.055], [3.717, 4.89, 7.35], [0.492, 8.458, 6.179], [0.677, 1.567, 11.081], [9.26, 5.132, 9.666], [6.099, 2.493, 9.167], [9.25, 8.098, 11.966], [3.38, 9.371, 23.881], [3.366, 4.467, 18.738], [-0.288, 4.805, 16.308], [3.868, 9.342, 16.447], [1.631, 2.97, 23.451], [1.631, 8.219, 23.448], [-0.004, 4.58, 18.425], [6.882, 6.93, 23.817], [-0.187, 3.102, 19.822], [3.38, 5.555, 22.35], [5.131, 8.218, 23.449], [1.612, 0.613, 18.171], [5.051, 5.777, 18.318], [6.619, 9.114, 16.687], [5.163, 0.238, 18.419], [-0.116, 0.305, 22.35], [-0.104, 8.342, 20.019], [8.666, 0.565, 18.251], [-0.122, 4.121, 23.874], [5.13, 9.685, 22.061], [1.626, 1.926, 19.728], [5.105, 1.819, 19.709], [5.151, 7.059, 19.828], [-0.083, 9.799, 18.478], [6.781, 4.546, 18.362], [6.898, 5.776, 20.194], [-0.118, 6.931, 23.817], [3.382, 1.681, 23.823], [1.631, 4.434, 22.059], [7.066, 9.823, 18.45], [3.22, 9.828, 18.251], [8.633, 9.689, 22.057], [1.633, 1.708, 21.869], [8.634, 6.96, 21.863], [8.631, 2.968, 23.444], [-0.118, 9.372, 23.875], [8.634, 1.929, 19.716], [6.878, 4.119, 23.87], [5.128, 1.706, 21.863], [6.882, 1.679, 23.814], [8.658, 7.151, 19.737], [1.638, 7.242, 19.702], [5.131, 6.957, 21.865], [8.608, 5.813, 18.214], [5.129, 2.969, 23.444], [8.63, 4.438, 22.056], [8.636, 1.709, 21.861], [-0.12, 5.554, 22.349], [1.633, 6.956, 21.865], [6.881, 0.303, 22.348], [-0.089, 0.576, 20.181], [3.381, 4.122, 23.876], [1.534, 8.564, 18.136], [6.88, 5.554, 22.348], [3.381, 0.304, 22.354], [-0.116, 5.817, 20.137], [5.448, 1.102, 15.694], [6.761, 8.282, 19.706], [4.898, 3.206, 18.166], [3.311, 0.559, 20.14], [1.634, 9.683, 22.057], [8.632, 8.221, 23.445], [6.934, 0.579, 20.227], [3.381, 6.929, 23.82], [-0.119, 1.68, 23.82], [5.128, 4.436, 22.054], [3.584, 8.294, 19.552], [6.881, 9.37, 23.874], [6.916, 3.034, 19.719], [1.672, 5.832, 18.267], [8.686, 3.256, 17.739], [2.63, 0.775, 14.354], [6.874, 4.972, 14.802], [3.354, 5.834, 20.272], [6.561, 4.501, 16.436], [8.173, 3.676, 14.541], [9.378, 7.292, 15.934], [5.977, 9.393, 14.114], [4.38, 5.303, 11.839], [8.223, 2.838, 11.72], [5.367, 9.875, 15.707], [9.176, 3.4, 15.983], [10.219, 2.031, 15.681], [0.209, 10.426, 13.705], [2.317, 6.123, 12.941], [1.733, 3.344, 18.169], [7.643, 2.558, 9.482], [4.559, 2.344, 12.821], [3.358, 3.08, 20.161], [9.863, 0.412, 15.12], [10.18, 9.708, 16.335], [7.679, 6.48, 14.714], [3.91, 2.593, 15.048], [4.463, 10.279, 11.854]]}, "run_times": ["melt and quench of 2 cells with the learned potential PET-MAD, 64 runs (166 atoms): 2,563 to 6,130 s each on 4 vCPUs (AMD EPYC, Intel Xeon).", "r²SCAN relaxation, 128 runs (166 atoms): 280 to 3,673 s each on 16 vCPUs (AMD EPYC, Intel Xeon).", "HSE06 single point, 4 runs (166 atoms): 729 to 1,142 s each on 16 vCPUs (AMD EPYC)."]}